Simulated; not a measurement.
{"formula": "Hf3Ni4Bi4", "space_group": "I-42m", "property": "point defect", "of": {"defect": "C on Bi's site", "site": ["Bi", "4e", 0, 0, 0.2686]}, "method": {"name": "HSE06 supercell at one k-point, with the atoms held where r²SCAN left them after a search in PBEsol, and corrected for its size", "program": "VASP 6.6.1, with our DFT code for the band gap and the permittivities, our DFT code for the step to the valence-band top, and pydefect 0.10.1 for the correction", "known_error": "Only two deep acceptors' levels were checked, which were 0.06 and 0.13 eV deeper than measured. Any check of this hybrid's levels against measurement, here or in the notes, used r²SCAN's step from the supercell's highest filled level to the valence-band top. None was repeated with the hybrid's own step, which is used here. That step is calculated in our DFT code, and is taken to be the same in VASP."}, "notes": ["Only the nearest neighbours are listed, so longer bonds may be left out.", "The remaining notes are on the crystal's structure and ground state.", "Without spin–orbit coupling, the gap in r²SCAN of a compound of Pb, Bi or Po can be far wider than the real one, as it is in PbTe and Bi₂Te₃."], "caution": "Some of these results are doubtful; see the notes after them.", "values": {"host_band_gap_eV": 0.56, "stable_charges": [1, 0], "transition_levels": [{"charges": "+1/0", "above_valence_band_eV": 0.16, "below_conduction_band_eV": 0.4}]}, "structure": {"cell": {"a": 6.18, "c": 12.161}, "sites": [["Hf", "2a", 0, 0, 0], ["Hf", "4d", 0, 0.5, 0.25], ["Ni", "8i", 0.2339, 0.2339, 0.1305], ["Bi", "4c", 0, 0.5, 0], ["Bi", "4e", 0, 0, 0.2686]], "relaxed_in": "r²SCAN", "starting_structure": "a calculated one from the Open Quantum Materials Database"}, "ground_state": {"method": "r²SCAN", "program": "our DFT code", "energy_above_hull_meV_per_atom": 0, "magnetic_order": "none"}, "notes_on_the_results": {"notes": ["Charges from +3 to −1 were calculated, in a supercell of 55 atoms whose images lie 11.5 Å apart. There, at one mean-value k-point, away from Γ, VASP relaxed 17 defect structures with PBEsol, and then, with r²SCAN, the best at each charge that the defect held. A relaxation stops, often at its first step in the second functional, once it is predicted to gain under 4 meV more in the first or 8 meV in the second, and that gain is counted. One that runs out of steps may have up to 50 meV left. The size correction (after Kumagai and Oba) uses a static permittivity of 24 to 25 by axis. Of two sites it is on the one that is lowest at a charge of −1, by 0.78 eV in PBEsol. Its other charges were started only there, and on another site its levels may differ.", "VASP then ran HSE06 on four of the defect's structures and on the perfect cell, with the atoms held. Those are the states that were stable in r²SCAN or might become so, and the hybrid hasn't tested any other charge. The valence-band top is the perfect cell's highest level, moved by HSE06's own step from its k-point to the true top, and the gap of 0.6 eV is HSE06's by our DFT code. These values leave out spin–orbit coupling, which hardly changes the ground state's gap. The step from the perfect cell's highest filled level to the valence-band top is 0.47 eV, by two HSE06 runs in our DFT code on r²SCAN's structures: the perfect supercell at its one k-point, and the crystal's own cell on a k-mesh. Having only one k-point shifts that level, usually downwards through the exact exchange, and counting the step from it cancels that error.", "As the Fermi level rises through the gap, the defect's charge goes from +1 to 0. (+1/0) lies 0.16 eV above the valence-band top and 0.40 eV below the conduction-band bottom. No negative state was found to be stable in the gap (though the crossing (0/−1) lies only 0.01 eV inside the conduction band).", "Counting from the valence-band top, the study from r²SCAN's energies, in the same gap, has (+1/0) at 0.29 eV.", "At a charge of 0, with one unpaired electron and 59% of the atoms' spin on two Ni and one C, it has 3 Ni at 1.99 to 2.64 Å and 2 Hf at 2.52 to 2.55 Å, where Bi had 4 Ni at 2.64 Å and 4 Hf at 3.10 Å (of which 2 Hf are now 3.58 Å away and 1 Ni is now 3.64 Å away), and lies 1.0 Å off the site. At a charge of +1, it has 3 Ni at 1.98 to 2.23 Å and 2 Hf at 2.54 Å, where Bi had 4 Ni at 2.64 Å and 4 Hf at 3.10 Å (of which 2 Hf are now 3.65 to 3.69 Å away and 1 Ni is now 3.61 Å away), and lies 1.0 Å off the site.", "At a charge of +2, HSE06 leaves a force of 0.8 eV/Å, net of any in the perfect cell, on an atom of a localised state that misses being stable by 0.23 eV, so that state might gain up to some tenths of an eV by relaxing.", "At least one of VASP's SCFs in the hybrid diverged. Our script discards such an SCF and tries again, with gentler mixing or else by direct minimisation (ALGO = All), which the inputs here may not show. A retry can fail too, or end in an electronic state that isn't the lowest."]}, "run_times": {"this_property": ["Our DFT code, r²SCAN single point (11 atoms, 36 k-points): 15 s on 4 vCPUs (Intel Xeon).", "Our DFT code, HSE06 single point with band energies (11 atoms, 75 k-points, bands at 8 k-points): 2.6 min on 16 vCPUs (AMD EPYC).", "Our DFT code, r²SCAN single point with band energies (11 atoms, 75 k-points, bands at 4 k-points): 20 s on 4 vCPUs (Intel Xeon).", "Our DFT code, r²SCAN DFPT Γ-point phonons, permittivity and Born charges with their ground state (11 atoms, 5×5×5 k-mesh, 7×7×7 k-mesh for the density and further k-points of its own for the field's response): 3.6 min on 16 vCPUs (Intel Xeon).", "pydefect, finite-size charge corrections, 22 runs: 1 to 3 s each on 4 vCPUs (AMD EPYC), summing to 55 s.", "Our DFT code, HSE06 single point of the perfect supercell for the step to the valence-band top (55 atoms, 1 k-point): 57 s on 16 vCPUs (Intel Xeon).", "Our DFT code, HSE06 single point with band edges for the step to the valence-band top (11 atoms, 100 k-points): 2.0 min on 16 vCPUs (Intel Xeon).", "Its runs, timed or not, include those on the perfect crystal, and the semilocal search for the defect's structures."]}}